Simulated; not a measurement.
{"formula": "Eu3RuO7", "space_group": "Cmcm", "property": "band gap and magnetic moments under pressure", "method": {"name": "r²SCAN, from cells of slightly less and more volume with the shape and atoms relaxed, at 0 K", "program": "dft", "known_error": "In our tests of r²SCAN on nine mostly stiff crystals without moments, the gap's dE/d ln V was on average 1.0 eV from the measured one and its dE/dP 7 meV per GPa, though a soft crystal's error per GPa can be many times that, and those tests say nothing of a magnet's slopes."}, "notes": ["The remaining notes are on the crystal's structure and ground state.", "r²SCAN puts Eu's filled 4f levels too high, which narrows the gap of a compound of divalent Eu or closes it, and its volume can be 5% too small. It also binds trivalent Eu too weakly, by about 0.6 eV for each Eu atom beyond its usual error, in our test against measurement.", "Beside the open 4f shell of trivalent Ce, Eu or Yb, the gap in r²SCAN usually opens at the 4f levels, and was 4 to 8 times too narrow in our tests on five oxides.", "r²SCAN can choose the wrong magnetic order, or give one to a crystal that really has none."], "caution": "The crystal's structure or ground state is in some doubt; see the notes after the results.", "structure": {"cell": {"a": 10.734, "b": 7.251, "c": 7.468}, "sites": [["Eu", "4a", 0, 0, 0], ["Eu", "8g", 0.2261, 0.3017, 0.25], ["Ru", "4b", 0, 0.5, 0], ["O", "4c", 0, 0.4172, 0.25], ["O", "8g", 0.1309, 0.0279, 0.25], ["O", "16h", 0.1263, 0.3118, 0.539]], "relaxed_in": "r²SCAN", "starting_structure": "a measured one from the Crystallography Open Database"}, "values": {"gap_slope_with_pressure_meV_per_GPa": 13.6, "gap_slope_with_log_volume_eV": -1.77, "least_direct_gap_slope_with_log_volume_eV": -1.78, "log_moment_slope_with_log_volume": 0.06, "hydrostatic_bulk_modulus_GPa": 130}, "ground_state": {"method": "r²SCAN", "program": "dft", "energy_above_hull_meV_per_atom": 0, "band_gap_eV": 0.44, "magnetic_order": "antiferromagnetic"}, "notes_on_the_results": {"notes": ["With 2% less and more volume (steps of 0.02 in ln V), and the shape and atoms relaxed, in the same magnetic order, the pressure changes by +2.69 and −2.53 GPa, which is a bulk modulus of 130 GPa. Each 1% of volume changes a by 0.13%, b by 0.54% and c by 0.33%.", "The r²SCAN gap changes by +31 meV when squeezed and by −39 meV when stretched, so dE/d ln V is −1.77 eV and dE/dP is 13.6 meV per GPa.", "The gap stays direct, so the least direct gap has nearly the same slope.", "The integral of the spin density's size, which is 1.96 μB per atom, changes by −0.12% when squeezed and by +0.13% when stretched, so d ln m/d ln V is 0.06.", "The remaining notes are on the crystal's structure and ground state.", "Its Eu has a moment of about 6 μB, which marks it as trivalent, or nearly so. The real trivalent ion has no moment in its ground state, since its orbital moment, which is left out here, cancels its spin. r²SCAN also puts its one empty majority-spin 4f level at or just above the Fermi level, which closes any real gap or makes it far too narrow.", "The ground state leaves out spin–orbit coupling, which is strong on Ru, and can change or remove the moments, and with them the order and any gap."]}, "run_times": {"this_property": ["r²SCAN relaxation in a fixed cell, 6 runs (44 atoms, 72 k-points, spin-polarised): from 74 s (3 steps) to 2.8 min (4 steps) on 16 vCPUs, summing to 11 min.", "r²SCAN single point with band energies, 3 runs (44 atoms, 72 k-points, bands at 34 k-points, spin-polarised): 40 to 78 s each on 16 vCPUs, summing to 3.2 min.", "Together these used 3.8 vCPU-hours."]}}